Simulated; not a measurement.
{"formula": "C10H10F2N2O4", "space_group": "P2_1", "property": "Bader charges", "method": {"name": "r²SCAN+rVV10, with Bader's analysis of the density", "program": "our DFT code", "known_error": "In our tests on over 100 crystals, our DFT code's and VASP's mean charges of an element differed by 0.01 e in the median, and by about 0.3 e at most, in perchlorates, where our DFT code's match a calculation with all the electrons."}, "notes": ["Sites are numbered by element in the order of the structure's list, and are given only where an element's atoms differ by 0.05 e or more.", "A Bader charge is not an oxidation state: in a salt it's usually smaller, and in an alloy it also counts how the atoms share the space.", "Our own script averages the atoms' charges, and gives any maximum of the density on a bond between two like atoms of a non-metal or metalloid to those atoms.", "The remaining notes are on the crystal's structure and ground state.", "In a crystal of molecules, the gap in r²SCAN+rVV10 was typically 35 to 45% narrower than by G₀W₀ in our tests."], "values": {"mean_charges_e": {"C": 0.68, "H": 0.19, "O": -1.2, "N": -1.31, "F": -0.68}, "charges_of_unlike_sites_e": {"C1": 1.14, "C2": 0.54, "C3": 0.5, "C4": 1.43, "C5": -0.05, "C6": 0.05, "C7": 0.85, "C8": 0.01, "C9": 1.98, "C10": 0.38, "H1": 0.05, "H2": 0.09, "H3": 0.53, "H4": 0.15, "H5": 0.08, "H6": 0.11, "H7": 0.09, "H8": 0.62, "H9": 0.15, "H10": 0.07, "O1": -1.25, "O2": -1.11, "O3": -1.17, "O4": -1.25}, "mean_basin_volumes_Å3": {"C": 7.3, "H": 5.1, "O": 16.0, "N": 12.6, "F": 14.9}}, "structure": {"cell": {"a": 6.42, "b": 6.953, "c": 11.21, "beta": 97.71}, "sites": [["C", "2a", 0.0132, 0, 0.3861], ["C", "2a", 0.1407, 0.3372, 0.312], ["C", "2a", 0.1429, 0.1226, 0.3169], ["C", "2a", 0.1647, 0.4471, 0.9616], ["C", "2a", 0.2416, 0.0098, 0.4283], ["C", "2a", 0.2553, 0.6064, 0.9063], ["C", "2a", 0.3307, 0.8712, 0.2436], ["C", "2a", 0.3846, 0.8634, 0.382], ["C", "2a", 0.3945, 0.2318, 0.8639], ["C", "2a", 0.4103, 0.5741, 0.8389], ["H", "2a", 0.0474, 0.3927, 0.379], ["H", "2a", 0.0684, 0.3841, 0.223], ["H", "2a", 0.1587, 0.1502, 0.9603], ["H", "2a", 0.1981, 0.7495, 0.9205], ["H", "2a", 0.2488, 0.7419, 0.2072], ["H", "2a", 0.293, 0.0858, 0.5114], ["H", "2a", 0.3639, 0.7178, 0.4142], ["H", "2a", 0.3969, 0.4636, 0.2671], ["H", "2a", 0.4858, 0.6888, 0.7958], ["H", "2a", 0.4531, 0.4073, 0.5903], ["O", "2a", 0.0284, 0.4578, 0.0296], ["O", "2a", 0.2018, 0.034, 0.214], ["O", "2a", 0.3507, 0.4065, 0.3384], ["O", "2a", 0.4479, 0.0674, 0.8407], ["N", "2a", 0.2394, 0.2676, 0.9335], ["N", "2a", 0.4864, 0.3936, 0.822], ["F", "2a", 0.0735, 0.3351, 0.6626], ["F", "2a", 0.1228, 0.5849, 0.5479]], "relaxed_in": "r²SCAN+rVV10", "starting_structure": "a measured one from the Crystallography Open Database"}, "ground_state": {"method": "r²SCAN+rVV10", "program": "our DFT code", "energy_above_hull_meV_per_atom": 303, "magnetic_order": "none"}, "notes_on_the_results": {"notes": ["The basins leave out 2% of the cell, where the density is under 0.001 electrons per bohr³.", "The remaining notes are on the crystal's structure and ground state.", "Its volume ends 8% smaller than in the measured structure from which it began. The calculation leaves out thermal and zero-point expansion."]}, "run_times": {"this_property": ["Our DFT code, r²SCAN+rVV10 single point with Bader charges (56 atoms, 90 k-points): 81 s on 16 vCPUs (Intel Xeon)."]}}